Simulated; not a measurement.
{"formula": "BaCa2LaAu", "space_group": "P4/mmm", "property": "plasma frequency and Fermi velocity", "method": {"name": "r²SCAN", "program": "The DFT code and BoltzTraP2 26.3.1", "known_error": "In our tests on 28 metals, its plasma frequencies missed the measured ones by 13% in the median and were mostly too high, most of all in the magnets Fe and FeSn, at 1.7 and 2.6 times the measured."}, "notes": ["BoltzTraP2 interpolated the bands from 1638 irreducible k-points. The sums over the Fermi surface are at 300 K, without spin–orbit coupling. The plasma frequency is Drude's, unscreened. All electrons are taken to have one mean free path λ, which isn't calculated. Correlations that make electrons heavier are left out."], "values": {"plasma_frequency_eV": 2.49, "rms_fermi_velocity_1e5_m_per_s": 2.97, "resistivity_times_mean_free_path_1e-16_ohm_m2": 25.7, "lowest_plasma_frequency_eV": 2.29, "highest_plasma_frequency_eV": 2.84, "resistivity_times_mean_free_path_along_best_axis_1e-16_ohm_m2": 19.9, "resistivity_times_mean_free_path_along_worst_axis_1e-16_ohm_m2": 30.1}, "structure": {"cell": {"a": 5.969, "c": 5.836}, "sites": [["Ba", "1a", 0, 0, 0], ["Ca", "2e", 0, 0.5, 0.5], ["La", "1c", 0.5, 0.5, 0], ["Au", "1d", 0.5, 0.5, 0.5]], "relaxed_in": "r²SCAN", "starting_structure": "a calculated one from the Alexandria database"}, "ground_state": {"method": "r²SCAN", "program": "dft", "energy_above_hull_meV_per_atom": 83, "magnetic_order": "none"}, "notes_on_the_results": {"notes": ["The plasma frequency is 2.29 eV in the ab plane and 2.84 along c, with a root mean square of 2.49. On their own k-mesh, these sums have 1.12 states per eV and atom at the Fermi level.", "The resistivity times λ is 30.1 × 10⁻¹⁶ Ω m² in the ab plane and 19.9 along c, with a harmonic mean of 25.7."]}, "run_times": {"this_property": ["r²SCAN single point with band energies, 2 runs (5 atoms, 250 k-points): 23 s (bands at 48 k-points) and 25 s (bands at 105 k-points) on 4 vCPUs (Intel Xeon).", "r²SCAN single point with band energies, 7 runs (5 atoms, 250 k-points): from 7 s (bands at 320 k-points) to 29 s (bands at 1,638 k-points) on 16 vCPUs, summing to 2.2 min.", "BoltzTraP2, band interpolation and Boltzmann transport, 5 runs (5 atoms, 5 bands): from 3 s (48 irreducible k-points) to 17 s (1,638 irreducible k-points) on 4 vCPUs (Intel Xeon), summing to 31 s.", "Together these used 40 vCPU-minutes."]}}